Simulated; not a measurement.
{"material": "amorphous Ga₂₆Ge₂₅Se₄₉", "nominal_atomic_percent": {"Ga": 26.0, "Ge": 25.0, "Se": 49.0}, "how_its_cells_were_made": "A learned potential (a NEP) cooled 6 melts of about 100 atoms (starting temperature 1200 K) at 0.7 K/ps, under 0.3 GPa, and another, PET-MAD, annealed them. VASP, in r²SCAN+rVV10 without spin, then relaxed each glass's atoms and volume at 0 K. The melts were cooled under a load, which was chosen to bring six trial glasses near their measured densities. So fast a quench leaves more disorder than a real glass has, and the composition may really crystallise or unmix.", "cell": "Number 2 of 6. One cell's values scatter about the glass's.", "atoms_in_the_cell": {"Ga": 26, "Ge": 25, "Se": 49}, "structure": {"method": "A learned potential's quench, last relaxed in r²SCAN+rVV10 by our DFT code.", "cubic_cell_side_angstrom": 13.658, "positions_angstrom": {"Ga": [[8.15, 4.24, 0.59], [2.19, 7.07, 12.89], [3.86, 1.33, 11.64], [9.35, 6.49, 11.56], [11.83, 10.88, 5.92], [0.59, 5.65, 2.28], [3.86, 0.79, 5.26], [9.75, 4.42, 8.22], [9.04, 10.29, 11.39], [4.09, 11.14, 7.03], [5.38, 4.81, 12.28], [10.41, 2.91, 11.56], [5.24, 11.37, 10.83], [0.49, 0.11, 7.49], [11.26, 11.56, 8.91], [12.59, 9.09, 11.8], [5.77, 8.55, 4.61], [10.45, 6.35, 1.97], [1.78, 12.09, 11.3], [2.56, 9.11, 2.71], [7.0, 12.27, 4.42], [7.19, 1.52, 6.8], [8.94, 9.66, 3.1], [9.49, 3.94, 4.86], [13.57, 4.31, 7.02], [8.76, 6.2, 5.13]], "Ge": [[0.56, 1.38, 9.59], [1.67, 13.0, 13.6], [12.71, 0.74, 11.57], [9.41, 0.08, 1.21], [13.0, 9.09, 0.59], [7.19, 12.61, 1.9], [5.71, 4.15, 5.59], [1.22, 7.7, 6.28], [6.39, 5.0, 7.96], [5.19, 0.25, 0.9], [4.24, 5.71, 2.11], [5.49, 7.81, 10.26], [1.73, 8.37, 9.28], [13.01, 12.91, 0.92], [10.91, 12.73, 13.09], [11.23, 1.86, 1.35], [12.76, 0.75, 3.01], [10.89, 11.05, 3.71], [3.74, 3.96, 3.98], [7.85, 11.04, 8.03], [12.84, 10.9, 2.28], [0.5, 10.08, 5.85], [1.44, 3.58, 5.17], [7.61, 10.24, 1.09], [3.44, 6.56, 6.83]], "Se": [[1.43, 1.06, 5.44], [0.84, 3.7, 9.13], [5.75, 3.93, 0.87], [12.29, 2.97, 13.1], [4.83, 1.92, 7.12], [5.74, 13.42, 12.02], [8.31, 2.57, 12.59], [2.17, 5.04, 0.56], [6.6, 6.33, 4.07], [11.05, 1.42, 9.86], [9.98, 3.95, 2.34], [3.98, 1.76, 3.11], [9.9, 10.44, 13.63], [7.65, 9.94, 5.17], [10.85, 4.99, 10.37], [4.88, 9.32, 2.57], [10.47, 8.43, 10.64], [2.76, 0.16, 9.78], [2.16, 1.65, 13.28], [1.28, 10.95, 3.69], [1.69, 11.44, 7.49], [7.16, 5.88, 10.77], [10.34, 7.67, 3.95], [11.14, 3.24, 6.6], [9.18, 12.25, 10.03], [4.5, 12.16, 4.89], [8.55, 6.48, 7.54], [11.86, 13.07, 7.06], [1.78, 9.17, 0.4], [12.89, 6.63, 6.93], [4.74, 8.74, 6.81], [3.15, 6.41, 9.23], [3.49, 12.12, 1.22], [0.45, 7.22, 11.16], [7.48, 2.52, 4.59], [10.47, 13.43, 3.51], [4.57, 7.13, 12.56], [13.49, 3.72, 3.33], [7.82, 2.98, 8.65], [1.79, 7.1, 3.82], [8.7, 6.63, 0.28], [8.29, 13.07, 6.45], [5.57, 12.22, 8.61], [6.75, 9.67, 11.66], [4.41, 3.43, 10.67], [10.7, 9.66, 7.6], [13.08, 11.16, 10.59], [3.15, 10.1, 10.94], [12.53, 6.62, 0.8]]}}, "density": {"method": "The volume that VASP's r²SCAN+rVV10 gave after the learned potential's quench.", "known_error": "It was about 4% under the measured density in 32 chalcogenide glasses and films.", "g_per_cm3": 4.89}, "thermal_conductivity": {"method": "Calculated by the harmonic theory of Allen and Feldman, in r²SCAN+rVV10 without spin, by our plane-wave PAW DFT code. That relaxed the cell's atoms again at its volume, to 0.003 eV/Å, and found its force constants by perturbation theory, at 420 eV and Γ. They were interpolated to 4×4×4 wavevectors, with the long-ranged forces of the Born charges. A mode's diffusivity sums its couplings to the others by the heat flux, and we gave that sum's delta function a Gaussian's standard deviation of 0.48 meV, which is four spacings of the lower half of the modes. The modes have Bose–Einstein statistics, and the structure is frozen at every temperature. Anharmonicity, the long free paths of sound waves, any electrons' heat and a film's interfaces are left out.", "known_error": "It usually reads low, and it failed its check on changes. For about 35 chalcogenide glasses and films at room temperature, it gave a median of about 0.75 of the measured value, and 0.6 to 1.15 for eight in ten. Most bulk selenides read about 0.7, as did Ge₂Sb₂Te₅, the best-measured film, while one laboratory's films and two Te-rich glasses mostly read high. It followed the changes among bulk Ge–Ga–Se glasses, but among like tellurides it did worse than assuming none. Other temperatures are unchecked, and many such glasses soften or crystallise below 600 K.", "at_300_k_w_per_m_k": 0.245, "along_x_y_and_z_at_300_k_w_per_m_k": [0.266, 0.225, 0.243], "by_temperature_w_per_m_k": {"100 K": 0.208, "150 K": 0.229, "200 K": 0.237, "250 K": 0.242, "300 K": 0.245, "400 K": 0.247, "500 K": 0.248, "600 K": 0.249}}, "dielectric_response": {"method": "Perturbation theory in r²SCAN+rVV10 by our DFT code, on one shifted k-point, with the ions' part from the harmonic modes at Γ. One soft mode can dominate that part in a cell.", "known_error": "These weren't checked against measurements, and defect levels in a quenched cell's gap can inflate them. In 99 chalcogenide cells the electronic constant was a median 6% above that of a method in VASP, and the static one 9%. In this cell, the program warned that the k-points may be too few for this response.", "electronic_dielectric_constant": 10.2, "static_dielectric_constant": 16.8, "mean_born_charges_e": {"Ga": 2.52, "Ge": 1.38, "Se": -2.04}}, "run_times": ["r²SCAN+rVV10 relaxation, perturbation theory with a field and Allen–Feldman sums in our DFT code (100 atoms): 3,322 s on 16 vCPUs (AMD EPYC)."]}